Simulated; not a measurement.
{"reaction": "AlMe2(CH2tBu) → AlMe2 + CH2tBu", "what": "Loss of CH2tBu from dimethyl(neopentyl)aluminium as a radical, in the gas", "ligands": {"Me": "methyl", "CH2tBu": "neopentyl"}, "about": "Each species is calculated as one uncharged molecule in vacuum, in its lowest form found, whatever its form in a real solid, liquid or vapour. Molecules are chosen to fill series, and some have never been made.", "series": ["Loss of CH2tBu from MMe2(CH2tBu) as a radical, in the gas", "Loss of X from AlMe2X as a radical, in the gas"], "method": {"program": "The DFT code, in Gaussian basis sets, with all electrons and scalar relativity (X2C).", "structures": "Shapes, conformers and spins were searched with the learned potential OrbMol-v2. The lowest few of each spin were then relaxed in PBE0-D3(BJ), which also gave the harmonic vibrations. That used x2c-TZVPPall on C and H, and the energies' basis on other atoms.", "energies": "Single points on those structures, each with a search for lower electronic states, in x2c-TZVPPall (quadruple zeta from K on) with added diffuse functions, and with no counterpoise correction. Open shells are unrestricted, and so is a singlet where that lowers it. Each species has the spin that is lowest in ωB97M-V, which is the main method. ωB97M(2) is a double hybrid.", "CCSD(T)": "On restricted Hartree–Fock orbitals, in x2c-TZVPPall, plus MP2's change on going to x2c-QZVPPall with added diffuse functions. Hf to Hg instead have cc-pwCVTZ-PP and cc-pwCVQZ-PP, with core potentials. The valence is correlated, with any shells just under it, and the rest is frozen. It isn't extrapolated to a complete basis.", "thermal_terms": "An ideal gas at 1 bar, of rigid rotors with PBE0-D3(BJ)'s unscaled harmonic vibrations. The entropy of modes under about 100 cm⁻¹ is damped by Grimme's formula. Only one conformer counts, so entropies and free energies of floppy molecules are rough. All the methods share these terms, and the spin–orbit shift.", "charges_and_bond_orders": "Intrinsic charges and spin populations come from the DFT code's own form of intrinsic atomic orbitals, and bond orders are Wiberg–Mayer indices in similar orbitals.", "spin_orbit_coupling": "Only degenerate radicals' first-order lowering is counted, from their PBE0 orbitals, or for a free atom from the DFT code's built-in PBE atom."}, "check_against_measurements": "This reaction counts as unchecked, as the check had too few cases like it. On 36 measured main-group bond enthalpies (nearly all to H, halogens or alkyls, and none of them to Ga or In), ωB97M-V is off by a mean of 10 kJ/mol (3.1%), and passes the marks that were set beforehand.", "check_of_the_search": "Of 139 random reactions that were searched again, with 2.5 times the effort and other random starts, 0 of 263 species and 2 of 32 saddles came out over 4 kJ/mol lower. The largest fall in a barrier was 41 kJ/mol (13%). The reaction enthalpies moved by a mean of 0.1 kJ/mol (0.04%). That leaves out 1 whose repeat hadn't ended.", "products_less_reactants": {"enthalpy_at_298_K_kJ_per_mol": {"ωB97M-V": 341.3, "PBE0-D3(BJ)": 314.0, "r²SCAN-D4": 301.6, "ωB97M(2)": 336.8, "CCSD(T)": 330.7}, "agreement": "The 5 values agree on its sign. They span 40 kJ/mol, or 12% of ωB97M-V's.", "its_parts_kJ_per_mol": {"ωB97M-V electronic energy": 352.8, "spin–orbit shift": 0.0, "PBE0-D3(BJ) zero-point energy": -14.0, "heating to 298 K": 2.6}, "PBE0-D3(BJ)_entropy_at_298_K_J_per_mol_K": 185, "ωB97M-V_Gibbs_energy_at_1_bar_kJ_per_mol": {"298 K": 286, "500 K": 247, "700 K": 208}, "D3(BJ)_dispersion's_part_of_PBE0's_value_kJ_per_mol": 12.8}, "the_broken_bond_in_PBE0-D3(BJ)": {"ligand": "CH2tBu", "distances_Å": {"Al–C": 1.968}, "bond_order": 0.82, "relaxed_force_constant_N_per_m": 214, "ligand's_intrinsic_charge_e": -0.36, "ligand's_Bader_charge_e": -0.76, "electronic_energy_to_part_the_unrelaxed_fragments_kJ_per_mol": 366, "their_relaxation_afterwards_kJ_per_mol": {"the rest": -1, "the ligand": -40}}, "ceilings_on_the_rate": {"method": "A rough ceiling, as no path was searched: the equilibrium constant, times the rate at which the two products would rejoin if every collision of hard spheres 5 Å across did so, and at most kT/h. A barrier to rejoining, a change of spin or the need to line up makes the real rate lower, perhaps by powers of ten. It's the forward rate alone, in the high-pressure limit, so a small molecule at a reactor's pressure can be far slower, and a surface far faster. The rates aren't checked against measurements, and an error of 10 kJ/mol changes one 8-fold at 300 °C. The methods share their entropies, whose error can be tenfold too, and isn't in the spread.", "200 °C": {"log10_of_the_rate_per_s": {"ωB97M-V": -18.0, "PBE0-D3(BJ)": -15.0, "r²SCAN-D4": -13.6, "ωB97M(2)": -17.5, "CCSD(T)": -16.8}, "spread_across_methods_in_powers_of_ten": 4.4, "in_ωB97M-V": {"set_by": "the products' parting", "ΔH_kJ_per_mol": 341, "log10_of_the_prefactor_of_exp(−ΔH/RT)_per_s": 19.6}}, "300 °C": {"log10_of_the_rate_per_s": {"ωB97M-V": -11.4, "PBE0-D3(BJ)": -8.9, "r²SCAN-D4": -7.8, "ωB97M(2)": -11.0, "CCSD(T)": -10.4}, "spread_across_methods_in_powers_of_ten": 3.6, "in_ωB97M-V": {"set_by": "the products' parting", "ΔH_kJ_per_mol": 340, "log10_of_the_prefactor_of_exp(−ΔH/RT)_per_s": 19.6}}, "400 °C": {"log10_of_the_rate_per_s": {"ωB97M-V": -6.8, "PBE0-D3(BJ)": -4.7, "r²SCAN-D4": -3.7, "ωB97M(2)": -6.4, "CCSD(T)": -6.0}, "spread_across_methods_in_powers_of_ten": 3.1, "in_ωB97M-V": {"set_by": "the products' parting", "ΔH_kJ_per_mol": 339, "log10_of_the_prefactor_of_exp(−ΔH/RT)_per_s": 19.5}}}, "species": [{"species": "AlMe2(CH2tBu)", "name": "dimethyl(neopentyl)aluminium", "formula": "C7H17Al", "spin": "singlet", "starts_relaxed": {"by the learned potential": 32, "by DFT, until clearly higher": 2}, "in_PBE0-D3(BJ)": {"bonds_to_the_centre": [{"ligand": "Me", "count": 2, "distances_Å": {"Al–C": 1.958}, "bond_order": 0.83, "relaxed_force_constant_N_per_m": 225, "ligand's_intrinsic_charge_e": -0.39}, {"ligand": "CH2tBu", "count": 1, "distances_Å": {"Al–C": 1.968}, "bond_order": 0.82, "relaxed_force_constant_N_per_m": 214, "ligand's_intrinsic_charge_e": -0.36}], "angles_degrees": {"C–Al–C": [117, 118, 125]}, "centre's_charge_e": {"intrinsic": 1.14, "Bader": 2.29}, "dipole_moment_D": 0.06, "highest_filled_level_eV": -7.12, "orbital_gap_eV": 6.69, "zero_point_energy_kJ_per_mol": 575.8, "entropy_at_298_K_J_per_mol_K": 465, "strongest_harmonic_infrared_bands_[cm⁻¹,km/mol]": [[706, 189], [744, 107], [1216, 68], [3027, 73], [3110, 142]], "atoms_Å": "Al 0.000 0.000 0.000; C 0.451 -0.793 -1.733; H 1.470 -1.184 -1.779; H 0.356 -0.043 -2.527; H -0.234 -1.603 -1.999; C -1.885 0.401 0.362; H -2.347 -0.448 0.882; H -2.044 1.275 0.997; H -2.450 0.545 -0.562; C 2.614 1.111 3.339; C 1.296 1.060 2.566; C 0.242 0.379 3.435; C 0.855 2.488 2.255; C 1.486 0.279 1.260; H 2.959 0.103 3.583; H 2.506 1.666 4.275; H 3.393 1.596 2.747; H 0.112 0.908 4.382; H -0.728 0.350 2.934; H 0.535 -0.649 3.666; H 1.592 2.994 1.627; H 0.737 3.074 3.170; H -0.103 2.500 1.728; H 1.867 -0.727 1.493; H 2.298 0.738 0.677"}}, {"species": "AlMe2", "name": "dimethylaluminium", "formula": "C2H6Al", "spin": "doublet", "⟨S²⟩_in_ωB97M-V": 0.751, "starts_relaxed": {"by the learned potential": 16, "by DFT, until clearly higher": 1}, "in_PBE0-D3(BJ)": {"bonds_to_the_centre": [{"ligand": "Me", "count": 2, "distances_Å": {"Al–C": 1.969}, "bond_order": 0.87, "relaxed_force_constant_N_per_m": 207, "ligand's_intrinsic_charge_e": -0.38}], "angles_degrees": {"C–Al–C": [118]}, "centre's_charge_e": {"intrinsic": 0.76, "Bader": 1.49}, "centre's_intrinsic_spin_population": 0.82, "dipole_moment_D": 0.43, "highest_filled_level_eV": -4.98, "orbital_gap_eV": 3.22, "zero_point_energy_kJ_per_mol": 182.5, "entropy_at_298_K_J_per_mol_K": 312, "strongest_harmonic_infrared_bands_[cm⁻¹,km/mol]": [[672, 60], [738, 74], [1185, 15], [3021, 20], [3096, 20]], "atoms_Å": "Al 0.000 0.000 0.000; C 1.318 0.238 1.444; H 0.907 0.658 2.362; H 1.767 -0.732 1.685; H 2.128 0.891 1.100; C 0.656 -0.666 -1.733; H 1.182 -1.616 -1.586; H -0.125 -0.820 -2.479; H 1.383 0.043 -2.143"}}, {"species": "CH2tBu", "name": "neopentyl radical", "formula": "C5H11", "smiles": "[CH2]C(C)(C)C", "spin": "doublet", "⟨S²⟩_in_ωB97M-V": 0.753}], "run_times": ["search over shapes, conformers and spins, with the learned potential OrbMol-v2, 3 runs (9 to 25 atoms): 27 to 128 s each on 4 vCPUs (AMD EPYC, Intel Xeon).", "PBE0-D3(BJ) relaxations and vibrations, in the DFT code (25 atoms): 257 s on 8 vCPUs (AMD EPYC).", "single points in four functionals, with PBE0's charges and bond orders, in the DFT code (25 atoms): 149 s on 8 vCPUs (AMD EPYC).", "PBE0-D3(BJ) relaxations and vibrations, in the DFT code, 2 runs (9 to 16 atoms): 30 to 80 s each on 4 vCPUs (AMD EPYC).", "single points in four functionals, with PBE0's charges and bond orders, in the DFT code, 2 runs (9 to 16 atoms): 47 to 75 s each on 4 vCPUs (AMD EPYC).", "CCSD(T) in a triple-zeta basis, and MP2 in a quadruple-zeta one, in the DFT code (25 atoms): 308 s on 32 vCPUs (AMD EPYC).", "CCSD(T) in a triple-zeta basis, and MP2 in a quadruple-zeta one, in the DFT code (9 atoms): 18 s on 8 vCPUs (AMD EPYC).", "CCSD(T) in a triple-zeta basis, and MP2 in a quadruple-zeta one, in the DFT code (16 atoms): 175 s on 16 vCPUs (AMD EPYC).", "PBE0-D3(BJ) single points of the two unrelaxed fragments, in the DFT code (9 atoms): 8 s on 8 vCPUs (AMD EPYC)."]}